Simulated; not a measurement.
{"material": "amorphous Hf₁O₁.₂₂N₀.₅₂ on monolayer MoS₂", "family": "amorphous insulators on monolayer channels", "design": {"channel": "MoS2", "host": "Hf", "guest": null, "share": 0.3, "nitrogen": 0.3}, "what": "one periodic stack of amorphous Hf₁O₁.₂₂N₀.₅₂ and monolayer MoS₂, with two interfaces", "formula": "Hf41Mo12H8N22O53S24", "method": "A stack is periodic, with one perfect trigonal prismatic sheet of 12 formula units between the two faces of a film of the insulator. The film was melted and quenched alone by the learned potential PET-MAD, with every mass set to 25 u, and four hydrogens on each face, which extra anions balance (two H₂O in an oxide). Restraints kept it within 21 Å, the anions apart, and each hydrogen on an anion near its face. That potential, with D3's dispersion, laid the sheet on the film and set the stack's height. Then r²SCAN+rVV10 relaxed its atoms for up to about eight steps at Γ, and r²SCAN at one other k-point lined up the sheet and the film's middle by the potentials at their atoms. The insulator's edges are medians over 6 cells of the glass alone, which PET-MAD quenched and r²SCAN relaxed. They are from PBE0 with 1/ε∞ of exact exchange, in one snapshot of PET-MAD's zero-point and 300 K vibrations. The sheet is cut from the 2H crystal, as r²SCAN+rVV10 relaxes that. Its edges are the free sheet's in HSE06, each moved as spin–orbit coupling moves r²SCAN's. The code is our DFT code, but for the crystal, the spin–orbit shifts and the glass's ε∞, which are VASP's.", "check_against_measurements": {"summary": "This method failed its check, against 20 barriers for holes by photoemission on MoS₂ and WS₂ of one or more layers. A change of insulator was 1.31 eV off (root mean square), where 0.5 was allowed and predicting no change gives 1.28. The values were 1.0 eV off, and the worst, one each of TiO₂ and ZnO, 2.5 eV. Three changes of channel on silica were 0.95 eV off, against 0.57. Six conduction edges by internal photoemission were from 0.4 eV too low to 1.4 eV too high. These figures are from before hydrogen was tethered to the anions in the melt. The channel's gap, which the barrier for electrons subtracts, is unchecked, as are the density, the permittivity and the bonds.", "properties": {}}, "caveats": ["The barriers rest on the dipoles of the film's faces, which the potential and the assumed amount of hydrogen set, and the standard errors leave that out. The potential feels no long-range field, and nothing keeps a film unpolarised. So a stack's barriers are for the film's middle, between faces whose own can differ by 2 eV. An insulator that is grown on a sheet may meet it quite differently, and its screening of the sheet's gap isn't included.", "A stack has a gap if r²SCAN gives it over 0.3 eV at its one k-point. The others are averaged in, and the mean is unsound if they are the majority.", "By our own rule, a cell is partly crystallised if its cations' strongest Bragg peak is over half a perfect crystal's. Glassy ones have 0.15 to 0.4 of it, and some lie between.", "The hybrid's gaps of these glasses can miss those of real films by about 2 eV either way. Silica's is 9.9 eV against a measured 8.9 (Afanas'ev and Stesmans, 2000).", "The quick quench leaves defects in some films, such as molecules of water, or silicon with under four anions."], "against_photoemission": "This very pair wasn't compared. In the check's HfO₂ on multilayer MoS₂, the barrier for holes is 0.19 eV above the median of 2 series of measurements (whose values span 0.2 eV). Nitrogen moves the valence edge, and this design may miss by another amount.", "this_stack": {"electron_barrier_ev": 1.665, "hole_barrier_ev": 0.554, "r2scan_gap_at_one_k_point_ev": 1.862}, "mean_of_all_stacks": {"electron_barrier_ev": 1.967, "hole_barrier_ev": 0.253, "percent_with_a_gap": 100.0}, "partly_crystallised": false, "strongest_bragg_peak_of_the_cations": 0.272, "closest_pair_across_without_hydrogen": {"atoms": "S–O", "angstrom": 2.73}, "hydrogens_on_no_anion": 0, "oxygens_with_two_or_more_hydrogens": 0, "quench_ps": 13.8, "structure_from_learned_potential": {"lattice_angstrom": [[11.0, 0.0, 0.0], [-5.5, 9.526, 0.0], [0.0, 0.0, 24.27]], "sites_fractional": [["Mo", 0.1734, 0.6765, 0.0661], ["S", 0.8392, 0.3432, 0.0017], ["S", 0.839, 0.3415, 0.1298], ["Mo", 0.3391, 0.0093, 0.0651], ["S", 0.0054, 0.6748, 0.0037], ["S", 0.0063, 0.6767, 0.1304], ["Mo", 0.1721, 0.1763, 0.0647], ["S", 0.8401, 0.8429, 0.0015], ["S", 0.8382, 0.8428, 0.13], ["Mo", 0.34, 0.5121, 0.0637], ["S", 0.0045, 0.1757, 0.0013], ["S", 0.0061, 0.1763, 0.1293], ["Mo", 0.5062, 0.8434, 0.0652], ["S", 0.1708, 0.5101, 0.001], ["S", 0.1734, 0.509, 0.1292], ["Mo", 0.5074, 0.3436, 0.0639], ["S", 0.1718, 0.0086, 0.0015], ["S", 0.1738, 0.0114, 0.1296], ["Mo", 0.673, 0.6765, 0.0654], ["S", 0.3392, 0.3433, 0.9998], ["S", 0.3419, 0.3472, 0.1259], ["Mo", 0.839, 0.0091, 0.0656], ["S", 0.5083, 0.6787, 0.0007], ["S", 0.5055, 0.6765, 0.1289], ["Mo", 0.6727, 0.1758, 0.0655], ["S", 0.339, 0.8428, 0.0015], ["S", 0.3404, 0.8445, 0.1294], ["Mo", 0.8386, 0.5082, 0.0666], ["S", 0.506, 0.175, 0.0007], ["S", 0.5047, 0.1767, 0.1289], ["Mo", 0.0056, 0.8431, 0.0663], ["S", 0.6753, 0.5112, 0.0014], ["S", 0.6712, 0.509, 0.1295], ["Mo", 0.0052, 0.3425, 0.0654], ["S", 0.6732, 0.0096, 0.0014], ["S", 0.6723, 0.0094, 0.1297], ["N", 0.7486, 0.2059, 0.6912], ["Hf", 0.0884, 0.7449, 0.6991], ["O", 0.3544, 0.0889, 0.3047], ["Hf", 0.3641, 0.7485, 0.3307], ["N", 0.8455, 0.9563, 0.3862], ["Hf", 0.3376, 0.7156, 0.7641], ["O", 0.2462, 0.8491, 0.7619], ["O", 0.7827, 0.6188, 0.3056], ["O", 0.3982, 0.2315, 0.6292], ["O", 0.7346, 0.6449, 0.5008], ["Hf", 0.1654, 0.8523, 0.4148], ["O", 0.657, 0.2241, 0.2489], ["O", 0.6007, 0.2018, 0.3548], ["O", 0.9815, 0.2855, 0.7777], ["O", 0.5356, 0.3902, 0.3099], ["O", 0.2902, 0.2368, 0.7233], ["Hf", 0.2894, 0.0538, 0.7528], ["Hf", 0.8187, 0.608, 0.6036], ["Hf", 0.3337, 0.708, 0.4925], ["O", 0.5861, 0.3903, 0.7203], ["O", 0.2385, 0.5218, 0.4369], ["O", 0.8214, 0.9123, 0.497], ["O", 0.016, 0.1388, 0.6906], ["Hf", 0.6698, 0.8022, 0.7938], ["O", 0.9478, 0.8074, 0.5802], ["O", 0.9458, 0.5725, 0.5568], ["Hf", 0.4631, 0.4128, 0.5914], ["Hf", 0.7686, 0.574, 0.7507], ["Hf", 0.2513, 0.3785, 0.4901], ["Hf", 0.9684, 0.1053, 0.7697], ["Hf", 0.0297, 0.1604, 0.3832], ["Hf", 0.0243, 0.0285, 0.5226], ["O", 0.8556, 0.4424, 0.3677], ["O", 0.6512, 0.402, 0.5993], ["Hf", 0.7306, 0.3955, 0.2975], ["O", 0.2086, 0.1781, 0.351], ["Hf", 0.565, 0.7301, 0.6626], ["O", 0.2633, 0.2487, 0.2305], ["O", 0.6988, 0.9088, 0.6103], ["O", 0.5486, 0.0897, 0.5981], ["N", 0.4955, 0.1196, 0.7987], ["N", 0.14, 0.6968, 0.4681], ["O", 0.3816, 0.3938, 0.4101], ["N", 0.4003, 0.517, 0.6594], ["O", 0.8552, 0.9503, 0.8296], ["Hf", 0.8664, 0.8694, 0.3106], ["Hf", 0.644, 0.0709, 0.5283], ["Hf", 0.5544, 0.5, 0.4589], ["Hf", 0.8483, 0.1144, 0.6368], ["O", 0.6088, 0.3787, 0.42], ["O", 0.4155, 0.7207, 0.5909], ["O", 0.9118, 0.3931, 0.4674], ["O", 0.0373, 0.8683, 0.2625], ["O", 0.9892, 0.0729, 0.294], ["O", 0.3571, 0.5455, 0.7787], ["Hf", 0.4295, 0.4489, 0.731], ["N", 0.6356, 0.6813, 0.4029], ["N", 0.0901, 0.1887, 0.4673], ["O", 0.5696, 0.867, 0.498], ["Hf", 0.1804, 0.1386, 0.6424], ["N", 0.632, 0.6643, 0.7283], ["N", 0.3261, 0.063, 0.4293], ["Hf", 0.6402, 0.9059, 0.4103], ["Hf", 0.0637, 0.5135, 0.4077], ["Hf", 0.5194, 0.0598, 0.2897], ["N", 0.4177, 0.3319, 0.5139], ["N", 0.518, 0.8552, 0.8044], ["N", 0.8305, 0.1914, 0.5631], ["Hf", 0.9636, 0.4022, 0.5482], ["Hf", 0.5845, 0.5929, 0.3263], ["Hf", 0.9606, 0.8369, 0.8346], ["N", 0.1604, 0.6933, 0.3512], ["O", 0.7156, 0.0984, 0.4418], ["N", 0.8817, 0.5857, 0.6787], ["O", 0.7568, 0.9765, 0.7376], ["Hf", 0.9329, 0.3953, 0.7251], ["O", 0.0258, 0.3303, 0.3709], ["Hf", 0.1145, 0.79, 0.5456], ["O", 0.5959, 0.2067, 0.4961], ["O", 0.1308, 0.5876, 0.7249], ["N", 0.4578, 0.8242, 0.6957], ["N", 0.9166, 0.511, 0.2542], ["O", 0.7516, 0.6774, 0.8265], ["O", 0.0419, 0.8741, 0.4772], ["Hf", 0.176, 0.083, 0.2763], ["O", 0.4636, 0.5964, 0.5087], ["O", 0.6378, 0.6342, 0.603], ["O", 0.4155, 0.7875, 0.4139], ["N", 0.1766, 0.4998, 0.5385], ["N", 0.181, 0.7602, 0.624], ["Hf", 0.0016, 0.6881, 0.3005], ["Hf", 0.4144, 0.237, 0.3743], ["N", 0.9807, 0.8046, 0.3708], ["O", 0.0214, 0.3918, 0.6378], ["Hf", 0.3808, 0.1131, 0.5082], ["N", 0.1234, 0.0462, 0.8048], ["O", 0.2011, 0.0414, 0.5601], ["Hf", 0.3888, 0.8833, 0.6182], ["O", 0.5712, 0.9405, 0.3393], ["O", 0.3781, 0.8609, 0.2667], ["Hf", 0.8467, 0.7919, 0.433], ["O", 0.6679, 0.773, 0.2865], ["O", 0.4466, 0.063, 0.6954], ["N", 0.3471, 0.9021, 0.5312], ["O", 0.9619, 0.7656, 0.7604], ["O", 0.0653, 0.7966, 0.8869], ["O", 0.8332, 0.4459, 0.7786], ["O", 0.1577, 0.9699, 0.6858], ["O", 0.2405, 0.334, 0.5901], ["Hf", 0.6543, 0.7645, 0.5393], ["Hf", 0.5929, 0.2477, 0.6581], ["Hf", 0.7266, 0.2863, 0.4239], ["N", 0.3698, 0.5608, 0.3075], ["Hf", 0.5821, 0.0142, 0.7426], ["O", 0.0007, 0.0872, 0.5962], ["Hf", 0.2289, 0.5118, 0.6189], ["H", 0.3417, 0.5326, 0.2673], ["H", 0.3003, 0.4762, 0.3305], ["H", 0.3633, 0.3015, 0.2255], ["H", 0.9573, 0.4625, 0.2316], ["H", 0.0753, 0.7571, 0.9207], ["H", 0.1653, 0.1083, 0.8391], ["H", 0.5629, 0.2257, 0.7976], ["H", 0.4914, 0.0893, 0.8386]]}, "structure_after_r2scan": {"lattice_angstrom": [[11.0, 0.0, 0.0], [-5.5, 9.526, 0.0], [0.0, 0.0, 24.27]], "sites_fractional": [["Mo", 0.149, 0.6971, 0.0706], ["S", 0.8152, 0.3631, 0.0061], ["S", 0.8151, 0.3621, 0.1345], ["Mo", 0.3148, 0.0299, 0.07], ["S", 0.9811, 0.6953, 0.0073], ["S", 0.9823, 0.6972, 0.1351], ["Mo", 0.1494, 0.1975, 0.0702], ["S", 0.8154, 0.8634, 0.0061], ["S", 0.8155, 0.8632, 0.1351], ["Mo", 0.3161, 0.5316, 0.0691], ["S", 0.982, 0.1967, 0.0061], ["S", 0.9832, 0.1971, 0.1349], ["Mo", 0.4824, 0.8639, 0.0704], ["S", 0.1479, 0.5305, 0.0057], ["S", 0.1498, 0.5305, 0.1346], ["Mo", 0.4823, 0.3639, 0.0699], ["S", 0.1483, 0.03, 0.0057], ["S", 0.1477, 0.0293, 0.1345], ["Mo", 0.649, 0.6967, 0.0705], ["S", 0.3158, 0.3638, 0.0052], ["S", 0.3169, 0.3674, 0.133], ["Mo", 0.8156, 0.0302, 0.0706], ["S", 0.4839, 0.6984, 0.0056], ["S", 0.4817, 0.6967, 0.1346], ["Mo", 0.6486, 0.1963, 0.0705], ["S", 0.3155, 0.8634, 0.0059], ["S", 0.3154, 0.8641, 0.1345], ["Mo", 0.8152, 0.5291, 0.071], ["S", 0.4822, 0.1965, 0.0059], ["S", 0.4809, 0.1965, 0.1345], ["Mo", 0.9819, 0.8633, 0.0703], ["S", 0.6498, 0.5304, 0.0062], ["S", 0.6483, 0.5294, 0.1353], ["Mo", 0.9821, 0.3633, 0.0703], ["S", 0.6494, 0.0303, 0.0061], ["S", 0.6486, 0.0299, 0.1352], ["N", 0.7532, 0.1975, 0.6889], ["Hf", 0.0928, 0.7403, 0.6927], ["O", 0.355, 0.0764, 0.3062], ["Hf", 0.3761, 0.7462, 0.3234], ["N", 0.8604, 0.9488, 0.3943], ["Hf", 0.3418, 0.7101, 0.7629], ["O", 0.2465, 0.8382, 0.7583], ["O", 0.771, 0.6236, 0.3052], ["O", 0.4096, 0.2311, 0.6285], ["O", 0.7421, 0.6314, 0.5085], ["Hf", 0.1763, 0.8483, 0.4134], ["O", 0.6592, 0.2228, 0.2442], ["O", 0.6156, 0.2087, 0.3486], ["O", 0.982, 0.2779, 0.7755], ["O", 0.5351, 0.3818, 0.3035], ["O", 0.2985, 0.23, 0.7204], ["Hf", 0.2941, 0.0459, 0.7483], ["Hf", 0.8241, 0.6027, 0.599], ["Hf", 0.3469, 0.6967, 0.4884], ["O", 0.5909, 0.3865, 0.7156], ["O", 0.2305, 0.4917, 0.4403], ["O", 0.836, 0.9002, 0.5066], ["O", 0.0264, 0.1391, 0.6898], ["Hf", 0.6757, 0.7966, 0.7932], ["O", 0.9766, 0.7987, 0.5869], ["O", 0.954, 0.5643, 0.5546], ["Hf", 0.4663, 0.4093, 0.59], ["Hf", 0.772, 0.5649, 0.7465], ["Hf", 0.2518, 0.3691, 0.5005], ["Hf", 0.9718, 0.0998, 0.7673], ["Hf", 0.0329, 0.1536, 0.3869], ["Hf", 0.0433, 0.0228, 0.5242], ["O", 0.8716, 0.4584, 0.3617], ["O", 0.6554, 0.3967, 0.5944], ["Hf", 0.7264, 0.3915, 0.2927], ["O", 0.2172, 0.1777, 0.3536], ["Hf", 0.5737, 0.7285, 0.6622], ["O", 0.2731, 0.2295, 0.2309], ["O", 0.7102, 0.9085, 0.6109], ["O", 0.5592, 0.0933, 0.5891], ["N", 0.5002, 0.1137, 0.7936], ["N", 0.1533, 0.6877, 0.4639], ["O", 0.4299, 0.4191, 0.3946], ["N", 0.3944, 0.5157, 0.6569], ["O", 0.8626, 0.9429, 0.8282], ["Hf", 0.8611, 0.8529, 0.3191], ["Hf", 0.663, 0.0657, 0.52], ["Hf", 0.5695, 0.4909, 0.4602], ["Hf", 0.8601, 0.1106, 0.6332], ["O", 0.6248, 0.3717, 0.4192], ["O", 0.4519, 0.7368, 0.5876], ["O", 0.9206, 0.3951, 0.466], ["O", 0.0409, 0.858, 0.2685], ["O", 0.9865, 0.0578, 0.2999], ["O", 0.3535, 0.535, 0.7775], ["Hf", 0.4294, 0.4456, 0.7282], ["N", 0.6562, 0.676, 0.411], ["N", 0.0993, 0.1836, 0.4699], ["O", 0.5797, 0.8571, 0.4902], ["Hf", 0.1902, 0.1383, 0.6401], ["N", 0.6289, 0.6532, 0.7285], ["N", 0.3374, 0.0602, 0.4289], ["Hf", 0.643, 0.8862, 0.402], ["Hf", 0.0743, 0.5095, 0.4068], ["Hf", 0.5205, 0.0568, 0.285], ["N", 0.4243, 0.3229, 0.5108], ["N", 0.5243, 0.8514, 0.8016], ["N", 0.8436, 0.1856, 0.5592], ["Hf", 0.9767, 0.3981, 0.547], ["Hf", 0.5699, 0.5716, 0.3362], ["Hf", 0.9673, 0.8294, 0.8293], ["N", 0.1745, 0.6936, 0.3478], ["O", 0.7249, 0.0875, 0.4353], ["N", 0.8868, 0.5709, 0.6751], ["O", 0.7608, 0.9642, 0.7355], ["Hf", 0.9339, 0.3876, 0.7215], ["O", 0.9975, 0.3062, 0.3749], ["Hf", 0.1288, 0.7749, 0.5438], ["O", 0.6119, 0.1994, 0.489], ["O", 0.1418, 0.58, 0.7158], ["N", 0.4578, 0.8147, 0.6936], ["N", 0.9082, 0.5168, 0.2482], ["O", 0.7614, 0.6711, 0.8232], ["O", 0.0598, 0.8665, 0.4801], ["Hf", 0.1732, 0.0712, 0.2809], ["O", 0.466, 0.5792, 0.5099], ["O", 0.6445, 0.6305, 0.6052], ["O", 0.4243, 0.7401, 0.4072], ["N", 0.1929, 0.5087, 0.5448], ["N", 0.2028, 0.7381, 0.622], ["Hf", 0.9976, 0.6733, 0.3056], ["Hf", 0.4276, 0.2322, 0.3723], ["N", 0.9832, 0.7906, 0.3753], ["O", 0.0233, 0.3884, 0.6356], ["Hf", 0.3985, 0.1102, 0.5074], ["N", 0.1283, 0.0393, 0.7996], ["O", 0.22, 0.0381, 0.5608], ["Hf", 0.4104, 0.891, 0.6153], ["O", 0.5492, 0.9465, 0.3445], ["O", 0.4014, 0.8594, 0.2574], ["Hf", 0.8577, 0.7841, 0.4405], ["O", 0.6491, 0.7852, 0.3157], ["O", 0.4562, 0.0529, 0.6886], ["N", 0.3553, 0.8893, 0.5287], ["O", 0.9669, 0.7598, 0.7544], ["O", 0.0681, 0.7912, 0.8852], ["O", 0.8375, 0.4401, 0.7761], ["O", 0.171, 0.9619, 0.6807], ["O", 0.2434, 0.309, 0.5854], ["Hf", 0.652, 0.757, 0.5404], ["Hf", 0.6016, 0.2459, 0.653], ["Hf", 0.7465, 0.2811, 0.4175], ["N", 0.3786, 0.5575, 0.2958], ["Hf", 0.5891, 0.0093, 0.7389], ["O", 0.0036, 0.0668, 0.5975], ["Hf", 0.2285, 0.5507, 0.628], ["H", 0.3866, 0.5559, 0.2539], ["H", 0.2931, 0.4637, 0.3062], ["H", 0.368, 0.3006, 0.2417], ["H", 0.9543, 0.4652, 0.2314], ["H", 0.059, 0.7482, 0.9206], ["H", 0.1733, 0.1012, 0.8338], ["H", 0.5662, 0.2201, 0.7924], ["H", 0.4963, 0.0838, 0.8335]]}, "definitions": "The barrier for holes is the channel's valence edge less the insulator's, and that for electrons is the insulator's conduction edge less the channel's. By our own rule, the glass's valence edge passes over one filled level for every 20 anions, which in oxides usually puts it 0.2 to 0.7 eV under the highest, and with nitrogen can put it further. Its conduction edge passes over up to as many empty levels that are spread over fewer than ten atoms.", "run_times": ["r²SCAN and HSE06 on the channel in our DFT code, 2 runs (3 to 12 atoms): 8 to 30 s each on 16 vCPUs (AMD EPYC, Intel Xeon).", "melt, quench and vibrations of the glass with PET-MAD, 6 runs (104 atoms): 945 to 2,884 s each on 4 vCPUs (AMD EPYC, Intel Xeon).", "r²SCAN relaxation of the glass in our DFT code, 6 runs (104 atoms): 218 to 362 s each on 16 vCPUs (AMD EPYC, Intel Xeon).", "levels of the glass in our DFT code, once with HSE06 and twice with dielectric-dependent PBE0, 6 runs (104 atoms): 527 to 971 s each on 16 vCPUs (AMD EPYC, Intel Xeon).", "melt and quench of the film with PET-MAD, 16 runs (124 atoms): 1,357 to 2,282 s each on 4 vCPUs (AMD EPYC).", "relaxation of the sheet on the film with PET-MAD and D3, 16 runs (160 atoms): 443 to 785 s each on 4 vCPUs (AMD EPYC).", "r²SCAN+rVV10 relaxation of the stack in our DFT code, 16 runs (160 atoms): 95 to 432 s each on 16 vCPUs (AMD EPYC, Intel Xeon)."]}